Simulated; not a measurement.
{"formula": "ErCo4B", "space_group": "P6/mmm", "property": "magnetic moments under pressure", "method": {"name": "r²SCAN, from cells of slightly less and more volume with the shape and atoms relaxed, at 0 K", "program": "our DFT code", "known_error": "In our tests of r²SCAN on three strongly magnetic metals, the net moment's fall with pressure was within 12% of the measured one in two of them, but three times too small in YFe₂, and in 29 crystals whose d ln m/d ln V was 1 or more, another meta-GGA found no magnetic order in half, and typically differed by a factor of two in the rest; none of those tests used our PAW files with 4f in the core."}, "notes": ["The remaining notes are on the crystal's structure and ground state.", "Er is calculated as trivalent, with its 4f electrons held in the core, so their moment and levels are left out. Its PAW file is pslibrary's, regenerated with an added f projector that was set by agreement with VASP.", "r²SCAN puts the magnetic metals Cr, Fe and Co too low in energy beside many of their compounds, so one that has been made can seem unstable, most of all where that element is among its competing phases.", "r²SCAN can give a metal moments that are too large, or that the real one lacks, and can choose the wrong order."], "caution": "The crystal's structure or ground state is in some doubt; see the notes after the results.", "structure": {"cell": {"a": 4.982, "c": 6.748}, "sites": [["Er", "1a", 0, 0, 0], ["Er", "1b", 0, 0, 0.5], ["Co", "2c", "1/3", "2/3", 0], ["Co", "6i", 0.5, 0, 0.2857], ["B", "2d", "1/3", "2/3", 0.5]], "relaxed_in": "r²SCAN", "starting_structure": "a calculated one from the Materials Project"}, "values": {"log_moment_slope_with_log_volume": 1.27, "hydrostatic_bulk_modulus_GPa": 171}, "ground_state": {"method": "r²SCAN", "program": "our DFT code", "energy_above_hull_meV_per_atom": 46, "magnetic_order_without_4f_moments": "ferromagnetic", "kind_of_order_is_decided_in_this_method": false}, "notes_on_the_results": {"notes": ["With 2% less and more volume (steps of 0.02 in ln V), and the shape and atoms relaxed, in the same magnetic order, the pressure changes by +3.58 and −3.24 GPa, which is a bulk modulus of 171 GPa. Each 1% of volume changes a by 0.37% and c by 0.27%.", "The integral of the spin density's size, which is 1.05 μB per atom, changes by −2.40% when squeezed and by +2.66% when stretched, so d ln m/d ln V is 1.27. The net moment changes by −0.089 and +0.104 μB per formula unit.", "The remaining notes are on the crystal's structure and ground state.", "The magnetic order is undecided, since no other order was obtained on this structure.", "A distortion to a lower symmetry strains the crystal by up to 1.3% and shifts atoms by up to 0.03 Å, which is averaged out in the structure that is given."]}, "run_times": {"this_property": ["Our DFT code, r²SCAN relaxation in a fixed cell, 6 runs (12 atoms, 600 k-points, spin-polarised): from 36 s (2 steps) to 59 s (4 steps) on 16 vCPUs (AMD EPYC), summing to 4.7 min."]}}